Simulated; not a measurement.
{"formula": "Pd7Se2", "space_group": "P2_1/c", "property": "dilute substitutional solute", "of": {"solute": "Ta"}, "method": {"name": "r²SCAN supercell, relaxed in a fixed cell and corrected for its strain", "program": "dft", "known_error": "In pure non-magnetic metals, plain r²SCAN missed 22 measured heats of solution by 0.13 eV on average and up to 0.5, 32 changes of volume by 0.6 Å³ and up to 3.8, with transition metals' the worst, and 18 bindings with a vacancy by 0.07 eV and up to 0.2, and all three heats at saturation were 0.3 to 0.7 eV too high; no compound was checked."}, "notes": ["One atom of Ta took the place of one of Se or Pd in a supercell of 72 atoms that repeats every 10.7 Å, and the atoms were relaxed in the fixed cell. Each of five unlike sites was calculated.", "An element's sites are numbered in the order in which the structure lists them."], "structure": {"cell": {"a": 5.596, "b": 5.372, "c": 9.485, "beta": 93.62}, "sites": [["Pd", "2a", 0, 0, 0], ["Pd", "4e", 0.0708, 0.1547, 0.2926], ["Pd", "4e", 0.2955, 0.0816, 0.5738], ["Pd", "4e", 0.4696, 0.5985, 0.6498], ["Se", "4e", 0.2733, 0.7281, 0.8787]], "relaxed_in": "r²SCAN", "starting_structure": "a measured one from the Crystallography Open Database"}, "values": {"replaces": "Se", "heat_of_solution_from_its_element_eV": -1.42, "chemical_potential_of_the_replaced_atom_for_that_heat_from_its_element_eV": -0.8, "heat_of_solution_at_saturation_eV": 1.39, "change_of_volume_Å3_per_solute_atom": 3.4}, "ground_state": {"method": "r²SCAN", "program": "dft", "energy_above_hull_meV_per_atom": 17, "magnetic_order": "none"}, "notes_on_the_results": {"notes": ["Its heat of solution on Se is −1.42 eV, counted from bcc Ta (space group Im-3m), so dissolving it gives off heat. That is for the growth of the host that favours the solute most, with a chemical potential, counted from the element at 0 K, of −0.80 eV for Se, in equilibrium with solid Pd₇Se₄ from the Materials Project and solid Pd₄Se from the Materials Project. The heat would be −0.76 eV on Pd1, −0.59 eV on Pd3, −0.58 eV on Pd2 and −0.31 eV on Pd4, in the growth that favours each. At saturation the heat on Se is 1.39 eV, with chemical potentials, counted from the elements at 0 K, of −2.82 eV for Ta and −0.80 eV for Se, in equilibrium with solid Pd₇Se₄ from the Materials Project, solid Pd₄Se from the Materials Project and solid TaPd₈ from OQMD. That heat depends on how stable solid TaPd₈ really is, for which only a predicted structure was used. The higher the heat at saturation, the less dissolves.", "With the Ta on Se, relaxing moves the nearest atoms: 8 Pd by between 0.23 Å inwards and 0.17 Å outwards. The Ta ends 0.22 Å off the site, and as nearest neighbours has 8 Pd at 2.49 to 2.69 Å. By the cell's stress and the host's bulk modulus, each atom of Ta would swell the crystal by 3.4 Å³, or 21% of a mean atom's volume. The Ta has next to no moment.", "On Pd1 the Ta would change the volume by +4.2 Å³, and has 2 Se at 2.58 Å and 8 Pd at 2.65 to 2.87 Å. On Pd3 it would change the volume by +4.9 Å³, and has 2 Se at 2.56 to 2.59 Å and 9 Pd at 2.67 to 2.95 Å. On Pd2 it would change the volume by +5.4 Å³, and has 2 Se at 2.61 Å and 9 Pd at 2.62 to 2.88 Å. On Pd4 it would change the volume by +2.5 Å³, and has 3 Se at 2.54 to 2.98 Å and 6 Pd at 2.76 to 2.95 Å.", "No site between the atoms was calculated. Each cell was relaxed again after the Ta had been pushed 0.3 Å off its place, so that no symmetry could hold it. That gained no more than 0.02 eV. A lower form may still have been missed. Zero-point motion and the entropy of vibrations are left out."]}, "run_times": {"this_property": ["Choice of a supercell: 2 s on 16 vCPUs (AMD EPYC).", "r²SCAN single point (18 atoms, 576 k-points): 45 s on 16 vCPUs (AMD EPYC).", "r²SCAN single point, 12 runs: from 39 s (18 atoms, 576 k-points) to 9.8 min (72 atoms, 144 k-points) on 16 vCPUs (AMD EPYC), summing to 56 min.", "r²SCAN relaxation in a fixed cell, 15 runs (72 atoms, 18 k-points): from 77 s (4 steps) to 3.4 min (6 steps) on 16 vCPUs (AMD EPYC), summing to 35 min.", "Together these used 24 vCPU-hours.", "Its runs, timed or not, include those on the perfect crystal, but not any shared ones behind its elements' energies and its competing phases."]}}